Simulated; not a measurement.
{"formula": "Rb4Ba2SnP4", "space_group": "Cc", "property": "electric field gradients and quadrupole couplings", "method": {"name": "r²SCAN+rVV10", "program": "dft", "known_error": "In our tests on 74 crystals, 83 quadrupole couplings of various elements lay typically 10% from the measured ones, and within 25% four times in five, though small ones can be far off."}, "notes": ["The gradients are for atoms at rest. Vzz is the tensor's principal value of largest size. A coupling is the size of eQVzz/h, for the isotope's tabulated quadrupole moment Q (Stone, IAEA, INDC(NDS)-0833, 2021). A site's number counts its element's sites in the structure's order.", "Spin–orbit coupling is left out, which can move the gradients at and beside Sn. In our tests it moved some heavy elements' by next to nothing, and Bi's in Bi₂Se₃ by over half."], "caution": "Some of these results are doubtful; see the notes after them.", "values": {"sites": {"Rb1": {"Vzz_1e21_V_per_m2": 4.85, "asymmetry": 0.8, "Vzz_axis": "at 86° to its shortest bond (to P)", "isotope": "87Rb", "quadrupole_coupling_size_MHz": 15.7, "highest_NQR_line_MHz": 8.62}, "Rb2": {"Vzz_1e21_V_per_m2": -5.05, "asymmetry": 0.43, "Vzz_axis": "at 38° to its shortest bond (to P)", "isotope": "87Rb", "quadrupole_coupling_size_MHz": 16.3, "highest_NQR_line_MHz": 8.41}, "Rb3": {"Vzz_1e21_V_per_m2": 5.88, "asymmetry": 0.92, "Vzz_axis": "at 84° to its shortest bond (to P)", "isotope": "87Rb", "quadrupole_coupling_size_MHz": 19.0, "highest_NQR_line_MHz": 10.7}, "Rb4": {"Vzz_1e21_V_per_m2": 5.07, "asymmetry": 0.69, "Vzz_axis": "at 81° to its shortest bond (to P)", "isotope": "87Rb", "quadrupole_coupling_size_MHz": 16.4, "highest_NQR_line_MHz": 8.81}, "Ba1": {"Vzz_1e21_V_per_m2": 10.4, "asymmetry": 0.74, "isotope": "137Ba", "quadrupole_coupling_size_MHz": 59.1, "highest_NQR_line_MHz": 32.1}, "Ba2": {"Vzz_1e21_V_per_m2": -7.39, "asymmetry": 0.39, "isotope": "137Ba", "quadrupole_coupling_size_MHz": 42.2, "highest_NQR_line_MHz": 21.6}, "Sn": {"Vzz_1e21_V_per_m2": -3.42, "asymmetry": 0.72}, "P1": {"Vzz_1e21_V_per_m2": 8.63, "asymmetry": 0.08}, "P2": {"Vzz_1e21_V_per_m2": 7.27, "asymmetry": 0.11}, "P3": {"Vzz_1e21_V_per_m2": 8.92, "asymmetry": 0.14}, "P4": {"Vzz_1e21_V_per_m2": 8.44, "asymmetry": 0.07}}}, "structure": {"cell": {"a": 10.599, "b": 18.192, "c": 7.834, "beta": 93.37}, "sites": [["Rb", "4a", 0, 0.0703, 0], ["Rb", "4a", 0.0174, 0.2638, 0.8472], ["Rb", "4a", 0.0947, 0.4276, 0.5671], ["Rb", "4a", 0.3001, 0.3531, 0.0405], ["Ba", "4a", 0.0995, 0.2344, 0.3407], ["Ba", "4a", 0.3071, 0.0258, 0.3553], ["Sn", "4a", 0.3024, 0.1654, 0.7347], ["P", "4a", 0.1086, 0.0969, 0.602], ["P", "4a", 0.2924, 0.1565, 0.0627], ["P", "4a", 0.3084, 0.2973, 0.6318], ["P", "4a", 0.5024, 0.0974, 0.6519]], "relaxed_in": "r²SCAN+rVV10", "starting_structure": "a guess, made by putting other elements into another crystal's structure, and relaxing or resizing it with learned potentials"}, "ground_state": {"method": "r²SCAN+rVV10", "program": "dft", "energy_above_hull_meV_per_atom": 0, "magnetic_order": "none"}, "notes_on_the_results": {"notes": ["Where the asymmetry is near 1, Vzz's sign and axis say little.", "The remaining notes are on the crystal's structure and ground state.", "At its size, the gap in r²SCAN+rVV10 is typically 20 to 40% too narrow, by our tests, and can be under half the real one."]}, "run_times": {"this_property": ["r²SCAN+rVV10 single point with electric field gradients (22 atoms, 48 k-points): 42 s on 16 vCPUs (Intel Xeon)."]}}